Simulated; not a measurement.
{"formula": "KEuBeF6", "space_group": "P2_1/m", "property": "effective masses", "method": {"name": "r²SCAN without spin–orbit coupling or phonons, as the bare bands' conductivity masses, averaged over each edge's carriers at 300 K", "program": "The DFT code and BoltzTraP2 26.3.1"}, "notes": ["A carrier's mass is the harmonic mean over directions.", "The distance to the next band is the least at one k-point, among the states within 0.1 eV of the edge.", "Spin–orbit coupling on its heavy atoms can change the masses markedly.", "The moments are held in their order, which a real crystal may have lost at 300 K. Another order, even of nearly the same energy, can halve or double a heavy mass.", "Values are capped at 50 mₑ. A heavier mass is only rough, and the interpolation's noise can make it far too light.", "Coordinates of k are in the reciprocal axes of the conventional cell.", "The remaining notes are on the crystal's structure and ground state.", "r²SCAN puts Eu's filled 4f levels too high, which narrows the gap of a compound of divalent Eu or closes it, and its volume can be 5% too small. It also binds trivalent Eu too weakly, by about 0.6 eV for each Eu atom beyond its usual error, in our test against measurement.", "Beside the open 4f shell of trivalent Ce, Eu or Yb, the gap in r²SCAN usually opens at the 4f levels, and was 4 to 8 times too narrow in our tests on five oxides.", "r²SCAN can choose the wrong magnetic order, or give one to a crystal that really has none."], "caution": "Some of these results are doubtful; see the notes after them.", "structure": {"cell": {"a": 6.339, "b": 5.936, "c": 7.049, "beta": 112.49}, "sites": [["K", "2e", 0.0689, 0.25, 0.2083], ["Eu", "2e", 0.3855, 0.25, 0.8187], ["Be", "2e", 0.7652, 0.25, 0.533], ["F", "2e", 0.5434, 0.25, 0.5716], ["F", "2e", 0.977, 0.25, 0.7387], ["F", "4f", 0.225, 0.541, 0.5952], ["F", "4f", 0.3149, 0.5024, 0.038]], "relaxed_in": "r²SCAN", "starting_structure": "a guess, made by putting other elements into another crystal's structure, and relaxing or resizing it with learned potentials"}, "values": {"electron_mass_mₑ": "over 50", "electron_masses_by_direction_mₑ": {"along b": "over 50", "along a": "over 50", "normal to the ab plane": "over 50"}, "electron_density_of_states_mass_mₑ": 37, "effective_density_of_conduction_states_at_300_K_per_cm3": 5.6e+21, "conduction_bottom_at": "zone-boundary point k = (0.5, 0.5, −0.5)", "distance_to_the_next_conduction_band_of_its_spin_eV": 3.73, "hole_mass_mₑ": "over 50", "hole_masses_by_direction_mₑ": {"along b": "over 50", "normal to the bc plane": "over 50", "along c": "over 50"}, "hole_density_of_states_mass_mₑ": "over 50", "valence_top_at": "zone-boundary point k = (0.5, 0.5, 0)", "distance_to_the_next_valence_band_of_its_spin_eV": 0.01}, "ground_state": {"method": "r²SCAN", "program": "dft", "energy_above_hull_meV_per_atom": 0, "magnetic_order": "antiferromagnetic", "kind_of_order_is_decided_in_this_method": false}, "notes_on_the_results": {"notes": ["The conduction band comes within 0.02 eV of its bottom at the zone-boundary point k = (0.5, 0.5, 0) too.", "Electrons, whose edge lies at the zone-boundary point k = (0.5, 0.5, −0.5): 210 mₑ along b, 1700 along a and 18000 normal to the ab plane, with a harmonic mean of 550. Their band comes within 0.02 eV of that edge at the zone-boundary point k = (0.5, 0.5, 0), where the gap counts as direct. Their density-of-states mass, with all bands and valleys, is 36.8 mₑ. At the edge's own wavevector, the next band of its spin lies 3.73 eV higher. Among the states within 0.1 eV of the edge, that vertical distance is no smaller.", "Holes, whose edge lies at the zone-boundary point k = (0.5, 0.5, 0): 260 mₑ along b, 1200 normal to the bc plane and 2900 along c, with a harmonic mean of 600. Their density-of-states mass, with all bands and valleys, is 59 mₑ. At the edge's own wavevector, the next band of its spin lies 0.01 eV lower. Among the states within 0.1 eV of the edge, that vertical distance is no smaller.", "The gap of these bands, 1.02 eV, is well under HSE06's, 5.41, so their edges may be other states than the real ones, or have other shapes.", "The remaining notes are on the crystal's structure and ground state.", "Its Eu has a moment of about 6 μB, which marks it as trivalent, or nearly so. The real trivalent ion has no moment in its ground state, since its orbital moment, which is left out here, cancels its spin. r²SCAN also puts its one empty majority-spin 4f level at or just above the Fermi level, which closes any real gap or makes it far too narrow.", "The magnetic order is undecided, since the lowest states are too close to rank with confidence.", "The gap depends on the order: in r²SCAN and on the same k-points, another state, with a net moment of 6.0 μB per formula unit, has a gap that is 0.07 eV narrower."], "on_the_method": {"known_error": "We have no test on magnets or on bands as narrow as its electrons' and holes', whose masses depend strongly on the functional, and whose real carriers often hop as small polarons."}}, "run_times": {"this_property": ["r²SCAN single point with band energies, 5 runs (18 atoms, 160 k-points, spin-polarised): from 14 s (bands at 1 k-point) to 90 s (bands at 320 k-points) on 16 vCPUs, summing to 3.6 min.", "BoltzTraP2, band interpolation and Boltzmann transport (18 atoms, 8 bands, 77 irreducible k-points): 6 s on 4 vCPUs (AMD EPYC).", "Together these used 57 vCPU-minutes."]}}